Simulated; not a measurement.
{"formula": "CaY2Co", "space_group": "P4/mmm", "property": "altermagnetism and spin splitting", "method": {"name": "r²SCAN", "program": "dft", "known_error": "Its classing of a given order agreed with a second analysis for all 137 antiferromagnets in our tests, so it is as sure as the calculated order and structure."}, "notes": ["The remaining notes are on the crystal's structure and ground state.", "r²SCAN puts the magnetic metals Cr, Fe and Co too low in energy beside many of their compounds, so one that has been made can seem unstable, most of all where that element is among its competing phases.", "r²SCAN can give a metal moments that are too large, or that the real one lacks, and can choose the wrong order."], "structure": {"cell": {"a": 3.475, "c": 9.352}, "sites": [["Ca", "1a", 0, 0, 0], ["Y", "2h", 0.5, 0.5, 0.3278], ["Co", "1b", 0, 0, 0.5]], "relaxed_in": "r²SCAN", "starting_structure": "a calculated one from the Alexandria database"}, "values": {"is_altermagnet": false, "largest_spin_moment_within_a_sphere_μB": 1.52}, "ground_state": {"method": "r²SCAN", "program": "dft", "energy_above_hull_meV_per_atom": 15, "magnetic_order": "antiferromagnetic"}, "notes_on_the_results": {"notes": ["In the calculated order, spins are parallel out to 7.77 Å, and opposed in half of the Co–Co pairs at 9.35 Å and in none at 9.83 Å. The real crystal's pattern can be another.", "It isn't an altermagnet, since a translation takes one spin's atoms to the other's, which makes the two spins' bands the same at every k-point. None of the orders that were searched is one."]}}